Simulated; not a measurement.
{"formula": "SiTeSe", "space_group": "C2/m", "property": "lattice thermal conductivity", "of": {"temperature_K": 300}, "method": {"name": "harmonic phonons by finite displacements in r²SCAN+rVV10", "program": "Our DFT code for the forces and phonopy 4.13 for the interpolation, with our own scripts for the force constants and sums", "known_error": "In our tests of r²SCAN, 11 of 136 crystals with a measured structure had an imaginary mode, and in 7 crystals whose lowest mode was at 20i to 73i cm⁻¹, VASP's lay within 9 cm⁻¹ of it."}, "notes": ["The electrons are smeared by 0.15 eV, which weakens any anomaly that comes from the Fermi surface.", "In a metal an imaginary mode can depend on the functional: in our test on a compound without moments, one of about 70i cm⁻¹ in r²SCAN was a real 75 in PBEsol.", "The k-points can move a metal's low modes far: in our tests a denser mesh raised one by half in one metal, and made a large imaginary one real in another.", "Wavevectors q are in the reciprocal axes of the conventional cell.", "The values leave out spin–orbit coupling."], "structure": {"cell": {"a": 15.074, "b": 3.353, "c": 7.93, "beta": 118.08}, "sites": [["Si", "4i", 0.0335, 0, 0.1666], ["Te", "4i", 0.1045, 0, 0.742], ["Se", "4i", 0.3527, 0, 0.7021]], "relaxed_in": "r²SCAN+rVV10", "starting_structure": "a calculated one from the Alexandria database"}, "values": {"conductivity_W_per_m_K": null}, "ground_state": {"method": "r²SCAN+rVV10", "program": "our DFT code", "energy_above_hull_meV_per_atom": 112, "magnetic_order": "none"}, "notes_on_the_results": {"notes": ["No conductivity was calculated, since the Boltzmann equation needs every phonon to be real.", "There are imaginary modes at 2 of the 6 wavevectors that were calculated. The lowest calculated mode is 35i cm⁻¹ at q = (1/2, 1/2, 1/2). It has 88% of its kinetic energy on Te and 11% on Se, and moves the atoms mostly along b. Te moves furthest. So the crystal, as calculated, would distort at 0 K, unless zero-point motion prevents it. Heat can make such a structure stable, which harmonic phonons can't show."]}, "run_times": {"this_property": ["Our DFT code, r²SCAN+rVV10 single point, 86 runs: from 14 s (6 atoms, 512 k-points) to 1.9 min (12 atoms, 624 k-points) on 16 vCPUs (AMD EPYC), summing to 88 min.", "phonopy, phonon spectrum and thermal properties from given force constants (6 atoms): 2 s on 4 vCPUs (Intel Xeon).", "phonopy, phonon density of states from given force constants (6 atoms): 1 s on 4 vCPUs (Intel Xeon).", "Together these used 23 vCPU-hours."]}}